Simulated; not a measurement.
{"formula": "Be5Te3Se2", "space_group": "I-4m2", "property": "point defect", "of": {"defect": "Te on Se's site"}, "method": {"name": "r²SCAN supercell at one k-point, searched from several starting structures in PBEsol, corrected for its size, and set against HSE06's band edges", "program": "VASP 6.6.1, with our DFT code for the band edges and the permittivity, and pydefect 0.10.1 for the correction"}, "notes": ["Charges from +2 to −2 were calculated, in a supercell of 90 atoms whose images lie 11.6 Å apart. There, at one mean-value k-point, away from Γ, VASP relaxed 14 defect structures with PBEsol, and then, with r²SCAN, the best at each charge that the defect held. A relaxation stops, often at its first step in the second functional, once it is predicted to gain under 4 meV more in the first or 8 meV in the second, and that gain is counted. One that runs out of steps may have up to 50 meV left. The size correction (after Kumagai and Oba) uses a static permittivity of 8.0 to 8.2 by axis.", "An electron that might trap itself beside it wasn't sought. Only the nearest neighbours are listed, so longer bonds may be left out. HSE06 often makes so wide a gap too narrow, by a few tenths of an eV or, in the widest, by over 2 eV, so levels may lie further from one edge or both than is given, and one just inside the true gap may be missed. The edges' error also passes into the formation energies of charged states, and of those with a shallow or localised carrier.", "The remaining notes are on the crystal's structure and ground state.", "The gap in r²SCAN is typically 20 to 30% too narrow, by our tests.", "With spin–orbit coupling a gap in r²SCAN is usually too narrow, so it needn't be nearer the real one than the gap without."], "caution": "Some of these results are doubtful; see the notes after them.", "structure": {"cell": {"a": 3.871, "c": 27.197}, "sites": [["Be", "2a", 0, 0, 0], ["Be", "4e", 0, 0, 0.1968], ["Be", "4e", 0, 0, 0.4098], ["Te", "2c", 0, 0.5, 0.25], ["Te", "4f", 0, 0.5, 0.6437], ["Se", "4f", 0, 0.5, 0.0451]], "relaxed_in": "r²SCAN", "starting_structure": "a calculated one, made by putting other elements into a structure from the Materials Project or the Crystallography Open Database and relaxing it with the learned potential PET-OMat"}, "values": {"host_band_gap_eV": 2.66, "stable_charges": [0], "transition_levels": [], "formation_energy_with_fermi_level_at_valence_band_top_eV": {"0": -0.05}, "formation_energy_with_fermi_level_in_mid_gap_eV": -0.05, "growth_for_these_energies": {"favours_the_defect": "most", "chemical_potentials_from_elements_at_0_K_eV": {"Te": 0.0, "Se": -0.95}, "in_equilibrium_with": ["the phases into which the crystal would decompose, in its place", "solid BeSe from the Materials Project", "solid BeTe from the Materials Project"]}}, "ground_state": {"method": "r²SCAN", "program": "our DFT code", "energy_above_hull_meV_per_atom": 34, "magnetic_order": "none"}, "notes_on_the_results": {"notes": ["Aligned by the mean electrostatic potential, HSE06's valence-band top lies 0.30 eV below r²SCAN's, and its conduction-band bottom 0.03 eV above r²SCAN's, whose gap is 2.33 eV with the supercell's settings. These values leave out spin–orbit coupling, which narrows the ground state's gap by 0.27 eV. Unless it is said below, a deep level stays put while those edges move, so its depth changes by that edge's shift.", "The defect is neutral at every Fermi level, with no level in the gap.", "At a charge of 0, it has 4 Be at 2.43 Å, where Se had 4 Be at 2.29 Å.", "These energies put the crystal 34 meV per atom above its competing phases of other formulas, so it is taken as level with them, which narrows the chemical potentials' range or fixes them.", "When neutral it costs about nothing, so it mixes freely with the host."], "on_the_method": {"known_error": "This sort of defect wasn't checked systematically, but donors' levels deeper than 0.1 eV were 0.4 eV from measured ones on average, and anion vacancies' 0.6 eV; formation energies were 0.5 eV off for Schottky and Frenkel pairs, nearly all in halides, and a like calculation of neutral oxygen vacancies was 0.8 eV off."}}, "run_times": {"this_property": ["Our DFT code, r²SCAN single point (10 atoms, 49 k-points): 9 s on 4 vCPUs (AMD EPYC).", "Our DFT code, HSE06 single point with band energies (10 atoms, 49 k-points, bands at 3 k-points): 67 s on 16 vCPUs (AMD EPYC).", "Our DFT code, r²SCAN single point with band energies (10 atoms, 144 k-points, bands at 4 k-points): 11 s on 4 vCPUs (AMD EPYC).", "Our DFT code, r²SCAN DFPT Γ-point phonons, permittivity and Born charges with their ground state (10 atoms, 81 k-points, further k-points of its own for the field's response): 34 s on 16 vCPUs (AMD EPYC).", "pydefect, finite-size charge corrections, 11 runs: 2 to 3 s each on 4 vCPUs, summing to 25 s.", "Its runs, timed or not, include those on the perfect crystal, and any on an element, but not those behind its hull of competing phases."]}}